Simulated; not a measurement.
{"formula": "Rh3Ir", "space_group": "P4/mmm", "property": "Mössbauer parameters", "of": {"nucleus": "193Ir"}, "method": {"name": "r²SCAN", "program": "dft", "known_error": "These runs use's own PAW data, which differ from the ground state's."}, "notes": ["Spin–orbit coupling is left out, which can move the gradients at and beside Ir. In our tests it moved some heavy elements' by next to nothing, and Bi's in Bi₂Se₃ by over half."], "structure": {"cell": {"a": 2.695, "c": 7.623}, "sites": [["Rh", "1a", 0, 0, 0], ["Rh", "2h", 0.5, 0.5, 0.2512], ["Ir", "1b", 0, 0, 0.5]], "relaxed_in": "r²SCAN", "starting_structure": "a calculated one from the Alexandria database"}, "values": {"sites": {"Ir": {"isomer_shift_mm_per_s": 0.55, "quadrupole_splitting_mm_per_s": 0.12, "Vzz_1e21_V_per_m2": 0.81, "asymmetry": 0, "Vzz_axis": "along c"}}}, "ground_state": {"method": "r²SCAN", "program": "dft", "energy_above_hull_meV_per_atom": 9, "magnetic_order": "none"}, "notes_on_the_results": {"notes": ["The parameters are for atoms at rest. Velocities are for the γ ray of 73 keV. The splitting has the sign of eQVzz, for the ground level's tabulated quadrupole moment Q of +751 mb (Stone, IAEA, INDC(NDS)-0833, 2021).", "At Ir, a coarser mesh of k-points changes the quadrupole splitting by 0.01 mm/s.", "By Löwdin's projections in the DFT code, Ir's d orbitals hold 7.82 electrons, and dxy + dx²−y² − (dxz + dyz)/2 − dz² is −0.02, with z along the axis of Vzz. These counts move charge from anions to cations, so they compare only between sites with like neighbours, and to about 0.03 electron. A positive imbalance makes Vzz more positive, but uneven p orbitals, which aren't counted, often outweigh it.", "The isomer shift is against Ir metal, from the density at the nucleus by a straight line that is fitted to the measured shifts of 7 sites. So few sites make the known error itself unsure, and five of them are complex ions, which we calculated in salts of our own choice.", "The remaining notes are on the crystal's structure and ground state.", "Another structure of this formula, one from the Materials Project in space group I4/mmm, lies 5 meV per atom below the crystal."]}, "run_times": {"this_property": ["r²SCAN single point with electric field gradients (4 atoms, 17,640 k-points): 98 s on 4 vCPUs (Intel Xeon).", "r²SCAN single point with electric field gradients on a coarser k-mesh as a check (4 atoms, 7,056 k-points): 50 s on 4 vCPUs (Intel Xeon).", "r²SCAN single point (4 atoms, 3,888 k-points): 41 s on 4 vCPUs (Intel Xeon).", "Together these used 13 vCPU-minutes."]}}